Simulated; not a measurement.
{"material": "amorphous SiO₂/largely crystalline HfO₂ with an oxide layer of 75% B and 25% Ba", "family": "dipole layers between amorphous silica and largely crystalline hafnia", "design": {"dopant": "B", "codopant": "Ba", "share": 25}, "added_cations_1e14_per_cm2": {"B": 5.44, "Ba": 1.81}, "method": "Learned potentials made this structure. NEP89 quenched the two films, and PET-MAD relaxed them, and then, with every mass set to 25 u, melted the middle of the stack at 5000 K, held it at 3200 K for 4.5 ps, cooled it to 1400 K in 9 ps and then to 100 K, and relaxed it. r²SCAN at 500 eV (PAW, Γ point, dipole correction) then relaxed it for up to 12 steps, towards 0.12 eV/Å. Atoms tagged 0 stayed where the potentials put them, and those tagged 2 moved as one body. The undoped stacks' and crystalline oxides' values were calculated beforehand in the DFT code, with the same PAW files. A threshold shift is the vacuum step of a blank, which is the same stack with a layer of HfO₂, less this stack's.", "check_against_measurements": "This method missed its check: for six elements, differences between mean shifts were 0.32 V off, where 0.25 was allowed and predicting no change gives 0.44. That supports a large change's direction, and not its size. The other quantities are unchecked. No measured shift was compared for B. No measured shift was compared for Ba.", "limits": "There is no silicon channel, gate metal or fixed charge, and the layer was put at the interface by hand. The potentials have no explicit long-range electrostatics. PET-MAD's energies favour large dipoles more than r²SCAN's do, so it probably exaggerates differences between layers. The slab's free faces can set its gap. The melt's height is fixed by an assumed volume for each oxide, which the added thickness mostly repeats.", "note": "This is one small glass. Its step scatters from glass to glass by 0.6 to 1.2 V, depending on the layer, so only the mean of many is a prediction. A state's shares are as the DFT code divides it among the atoms, and another division would give other shares.", "zero_of_the_shifts": "The blank only adds HfO₂ to HfO₂, which should shift nothing, yet its vacuum step lies 0.26 ± 0.05 V from that of the stack with no layer, for an unknown cause. So the zero of these shifts is unsure by about that much, and those from the blank were mostly more negative than the measured ones.", "threshold_shift_of_all_cells_V": {"mean": -0.662, "standard_error": 0.083, "cells": 128, "mean_from_the_stack_with_no_layer": -0.397}, "r2SCAN": {"vacuum_step_hafnia_less_silica_eV": -0.87, "slab_gap_eV": 4.127, "highest_filled_state_shares": {"O": 0.93, "Si": 0.0, "Hf": 0.0, "B": 0.04, "Ba": 0.02}, "lowest_empty_state_shares": {"O": 0.39, "Si": 0.0, "Hf": 0.6, "B": 0.01, "Ba": 0.0}, "threshold_shift_V": -0.723, "largest_force_left_eV_per_angstrom": 0.066, "dopants": {"B": {"effective_coordination_number": 2.95, "oxygen_bond_angstrom": 1.371, "share_of_its_oxygens_on_Si": 0.25, "share_of_its_oxygens_on_Hf": 0.56}, "Ba": {"effective_coordination_number": 5.15, "oxygen_bond_angstrom": 2.733, "share_of_its_oxygens_on_Si": 0.1, "share_of_its_oxygens_on_Hf": 0.7}}, "Si_O_Si_bridges": 45, "oxygens_on_one_Si": 6, "O_O_bonds": 0}, "structure_from_the_learned_potentials": {"cell_angstrom": [10.5, 10.5, 29.0], "elements": "O O O Si O Si O Si O O O Si Si O Si O Si O O Si O O O Si Si O O O Si Si O Si O Si O Si O Si O Si O O Si O Si O O O O Si O O O O O O O O O O Si O Si O Si O O O O O Si O O O O O Hf O Hf Hf Hf Hf O O O O Hf O O Hf O O Hf O O Hf O O Hf O O O Hf O O O O Hf O Hf Hf O O O Hf O Hf O Hf O Hf O O Hf O O O O O O O O O O Hf Hf O Hf O Hf O O Hf O O O O O O O B B O O Ba Ba B O O B O B B", "tags": "0001011001011100000101101101110001101010100110110100101011000011010100011111211122112121222222122211211121212212221112121112222121121121221221121111111111111111111", "positions_angstrom": [[5.747, 2.725, 7.727], [1.735, 3.892, 5.758], [0.318, 4.396, 7.905], [6.646, 2.652, 9.053], [6.294, 5.914, 7.587], [5.189, 3.257, 11.73], [2.051, 4.246, 10.165], [0.259, 4.372, 6.277], [9.318, 0.576, 5.497], [7.847, 5.678, 12.511], [5.131, 6.697, 5.491], [9.588, 9.027, 11.282], [0.717, 4.866, 9.415], [0.89, 2.507, 11.791], [8.843, 1.992, 6.157], [10.344, 5.91, 5.874], [7.461, 5.685, 8.689], [9.013, 8.357, 6.136], [1.593, 8.544, 7.861], [6.996, 10.26, 10.124], [6.5, 4.325, 5.536], [5.78, 9.247, 9.699], [9.872, 1.321, 10.074], [5.953, 2.95, 6.138], [1.508, 8.05, 9.426], [3.728, 7.798, 13.384], [3.918, 0.04, 8.723], [9.991, 6.112, 14.205], [8.785, 6.729, 13.311], [4.288, 8.977, 9.067], [9.634, 3.344, 5.667], [9.035, 6.769, 6.338], [1.346, 0.962, 8.529], [2.144, 3.554, 11.643], [6.104, 2.503, 12.905], [6.416, 5.857, 5.958], [0.468, 8.893, 10.394], [2.049, 9.017, 6.378], [7.205, 1.082, 9.143], [10.226, 0.905, 8.56], [7.101, 6.385, 10.09], [4.352, 7.884, 7.83], [3.193, 3.701, 6.486], [0.984, 6.487, 9.468], [6.557, 6.061, 11.594], [0.735, 9.336, 5.521], [3.038, 8.36, 9.972], [5.506, 4.822, 11.644], [9.304, 1.963, 7.726], [7.424, 1.586, 12.506], [8.743, 6.346, 7.911], [9.842, 10.011, 7.833], [1.921, 4.574, 12.894], [4.4, 3.028, 5.573], [8.351, 9.348, 10.278], [3.531, 5.275, 6.967], [5.666, 2.666, 10.321], [3.612, 2.884, 11.851], [7.236, 1.981, 5.822], [2.794, 10.474, 6.486], [9.833, 9.723, 6.233], [7.792, 6.409, 5.383], [9.956, 2.65, 11.012], [9.69, 10.169, 12.481], [3.943, 6.858, 6.594], [10.026, 4.141, 10.311], [7.516, 4.09, 9.006], [8.574, 2.551, 11.868], [2.828, 7.73, 5.78], [3.059, 2.506, 7.608], [2.815, 0.906, 7.838], [8.065, 0.857, 13.819], [4.355, 5.629, 16.146], [0.86, 4.062, 17.557], [9.465, 7.658, 12.138], [5.491, 8.138, 19.89], [0.472, 5.665, 23.186], [7.362, 5.051, 18.903], [2.708, 9.912, 17.603], [0.371, 7.418, 18.679], [2.223, 8.329, 22.082], [7.471, 5.665, 23.186], [8.928, 4.219, 16.415], [3.89, 4.365, 14.201], [7.473, 6.918, 21.603], [1.879, 5.804, 19.248], [9.222, 8.328, 22.085], [9.508, 1.094, 19.367], [7.47, 4.194, 21.799], [5.719, 3.078, 22.089], [0.471, 9.444, 21.799], [9.22, 4.517, 23.614], [7.473, 0.413, 23.192], [7.47, 1.667, 21.611], [7.827, 7.573, 14.313], [0.472, 0.412, 23.193], [5.726, 9.766, 23.614], [2.222, 4.515, 23.616], [8.175, 8.486, 15.982], [2.239, 3.145, 20.015], [7.474, 9.446, 21.795], [2.187, 0.645, 19.188], [7.595, 1.744, 19.343], [9.064, 3.621, 19.856], [5.716, 1.71, 23.565], [4.386, 5.56, 18.611], [2.22, 6.958, 23.554], [0.64, 4.2, 19.483], [5.721, 6.96, 23.556], [3.97, 5.665, 23.185], [2.756, 4.923, 17.325], [3.968, 4.192, 21.796], [9.22, 9.764, 23.617], [9.223, 1.708, 23.565], [6.07, 5.652, 17.514], [6.738, 7.478, 17.262], [5.876, 9.27, 18.146], [2.219, 1.705, 23.567], [10.412, 5.495, 16.064], [5.719, 4.52, 23.611], [3.744, 7.202, 19.551], [5.711, 2.617, 19.883], [2.828, 10.422, 15.778], [2.219, 3.075, 22.091], [0.471, 6.917, 21.601], [3.972, 6.918, 21.601], [2.224, 9.763, 23.612], [0.747, 9.34, 17.907], [9.224, 6.958, 23.558], [9.698, 8.59, 19.858], [2.075, 8.322, 19.914], [0.471, 1.665, 21.609], [6.79, 9.865, 16.414], [6.574, 4.136, 16.294], [9.22, 3.077, 22.09], [3.849, 2.012, 19.298], [3.968, 1.666, 21.609], [5.724, 8.329, 22.082], [9.668, 5.747, 19.237], [3.974, 0.412, 23.192], [3.976, 9.445, 21.798], [7.002, 10.442, 19.193], [0.354, 10.328, 19.739], [0.472, 4.192, 21.799], [4.535, 0.424, 18.103], [5.371, 6.228, 14.107], [7.649, 2.4, 17.43], [3.64, 3.094, 17.622], [5.729, 7.359, 12.091], [1.465, 6.624, 16.919], [9.07, 10.383, 13.738], [7.776, 3.559, 16.714], [9.526, 7.228, 16.91], [9.447, 9.698, 14.833], [5.237, 1.667, 15.778], [1.7, 8.743, 14.224], [2.5, 4.532, 14.13], [3.931, 8.331, 17.82], [6.802, 0.402, 11.601], [4.561, 5.429, 14.811], [1.811, 4.682, 15.283], [4.878, 7.197, 13.191], [8.594, 4.88, 19.361]]}, "structure_after_r2SCAN": {"cell_angstrom": [10.5, 10.5, 29.0], "elements": "O O O Si O Si O Si O O O Si Si O Si O Si O O Si O O O Si Si O O O Si Si O Si O Si O Si O Si O Si O O Si O Si O O O O Si O O O O O O O O O O Si O Si O Si O O O O O Si O O O O O Hf O Hf Hf Hf Hf O O O O Hf O O Hf O O Hf O O Hf O O Hf O O O Hf O O O O Hf O Hf Hf O O O Hf O Hf O Hf O Hf O O Hf O O O O O O O O O O Hf Hf O Hf O Hf O O Hf O O O O O O O B B O O Ba Ba B O O B O B B", "tags": "0001011001011100000101101101110001101010100110110100101011000011010100011111211122112121222222122211211121212212221112121112222121121121221221121111111111111111111", "positions_angstrom": [[5.747, 2.725, 7.727], [1.735, 3.892, 5.758], [0.318, 4.396, 7.905], [6.618, 2.691, 9.067], [6.294, 5.914, 7.587], [5.151, 3.369, 11.71], [2.035, 4.296, 10.159], [0.259, 4.372, 6.277], [9.318, 0.576, 5.497], [7.756, 5.876, 12.571], [5.131, 6.697, 5.491], [9.604, 9.144, 11.223], [0.705, 4.912, 9.405], [0.849, 2.607, 11.812], [8.843, 1.992, 6.157], [10.344, 5.91, 5.874], [7.461, 5.685, 8.689], [9.013, 8.357, 6.136], [1.593, 8.544, 7.861], [6.972, 10.314, 10.116], [6.5, 4.325, 5.536], [5.793, 9.278, 9.665], [9.901, 1.373, 10.064], [5.953, 2.95, 6.138], [1.509, 8.08, 9.426], [3.724, 8.14, 13.253], [3.918, 0.04, 8.723], [9.937, 6.395, 14.161], [8.722, 6.975, 13.272], [4.294, 8.98, 9.065], [9.634, 3.344, 5.667], [9.035, 6.769, 6.338], [1.346, 0.962, 8.529], [2.103, 3.655, 11.662], [6.085, 2.609, 12.865], [6.416, 5.857, 5.958], [0.475, 8.977, 10.336], [2.049, 9.017, 6.378], [7.184, 1.141, 9.158], [10.226, 0.905, 8.56], [7.117, 6.407, 10.075], [4.352, 7.884, 7.83], [3.193, 3.701, 6.486], [0.96, 6.529, 9.46], [6.51, 6.186, 11.572], [0.735, 9.336, 5.521], [3.044, 8.36, 9.962], [5.478, 4.93, 11.631], [9.304, 1.963, 7.726], [7.389, 1.68, 12.441], [8.743, 6.346, 7.911], [9.842, 10.011, 7.833], [1.862, 4.716, 12.867], [4.4, 3.028, 5.573], [8.36, 9.466, 10.229], [3.531, 5.275, 6.967], [5.598, 2.749, 10.302], [3.578, 3.002, 11.895], [7.236, 1.981, 5.822], [2.794, 10.474, 6.486], [9.833, 9.723, 6.233], [7.792, 6.409, 5.383], [9.939, 2.719, 10.979], [9.729, 10.291, 12.406], [3.943, 6.858, 6.594], [10.004, 4.209, 10.287], [7.516, 4.09, 9.006], [8.507, 2.641, 11.75], [2.828, 7.73, 5.78], [3.059, 2.506, 7.608], [2.815, 0.906, 7.838], [8.106, 1.004, 13.729], [4.335, 6.084, 16.039], [0.864, 4.546, 17.484], [9.409, 7.769, 12.023], [5.5, 8.657, 19.779], [0.487, 6.217, 23.07], [7.369, 5.56, 18.79], [2.738, 10.427, 17.54], [0.382, 7.937, 18.586], [2.238, 8.881, 21.965], [7.486, 6.218, 23.07], [8.894, 4.676, 16.377], [3.867, 4.731, 14.137], [7.487, 7.47, 21.486], [1.876, 6.332, 19.152], [9.236, 8.881, 21.968], [9.511, 1.613, 19.259], [7.484, 4.746, 21.682], [5.733, 3.63, 21.972], [0.485, 9.996, 21.682], [9.235, 5.07, 23.497], [7.488, 0.965, 23.076], [7.484, 2.219, 21.494], [7.811, 7.954, 14.196], [0.486, 0.964, 23.076], [5.741, 10.318, 23.497], [2.236, 5.068, 23.499], [8.159, 8.877, 15.872], [2.27, 3.702, 19.896], [7.489, 9.998, 21.678], [2.19, 1.189, 19.092], [7.595, 2.239, 19.25], [9.07, 4.139, 19.745], [5.731, 2.262, 23.448], [4.38, 6.06, 18.518], [2.234, 7.51, 23.437], [0.646, 4.724, 19.408], [5.736, 7.513, 23.44], [3.985, 6.217, 23.068], [2.761, 5.409, 17.247], [3.983, 4.744, 21.68], [9.234, 10.316, 23.5], [9.238, 2.26, 23.448], [6.054, 6.112, 17.419], [6.724, 7.927, 17.153], [5.897, 9.758, 18.039], [2.233, 2.258, 23.45], [10.401, 5.913, 16.033], [5.733, 5.072, 23.494], [3.755, 7.721, 19.442], [5.718, 3.147, 19.76], [2.876, 10.894, 15.714], [2.234, 3.627, 21.974], [0.486, 7.469, 21.484], [3.986, 7.47, 21.484], [2.238, 10.315, 23.495], [0.773, 9.845, 17.802], [9.238, 7.511, 23.442], [9.714, 9.123, 19.746], [2.1, 8.861, 19.8], [0.486, 2.217, 21.492], [6.83, 10.314, 16.309], [6.543, 4.6, 16.194], [9.234, 3.629, 21.973], [3.858, 2.53, 19.194], [3.983, 2.218, 21.492], [5.739, 8.881, 21.965], [9.669, 6.268, 19.13], [3.988, 0.965, 23.075], [3.991, 9.997, 21.681], [7.01, 10.943, 19.084], [0.366, 10.861, 19.626], [0.486, 4.744, 21.682], [4.559, 0.916, 18.029], [5.362, 6.566, 13.99], [7.598, 2.842, 17.316], [3.647, 3.58, 17.503], [5.658, 7.525, 11.902], [1.462, 7.115, 16.81], [9.144, 10.574, 13.655], [7.736, 4.018, 16.631], [9.522, 7.684, 16.81], [9.573, 9.979, 14.782], [5.246, 2.088, 15.684], [1.741, 9.014, 14.371], [2.476, 4.86, 14.08], [3.943, 8.824, 17.704], [6.75, 0.462, 11.59], [4.545, 5.803, 14.724], [1.808, 5.152, 15.215], [4.843, 7.49, 13.044], [8.603, 5.392, 19.247]]}, "run_times": ["melt and quench of 2 cells with the learned potential PET-MAD, 64 runs (163 atoms): 2,264 to 5,945 s each on 4 vCPUs (AMD EPYC, Intel Xeon).", "r²SCAN relaxation, 128 runs (163 atoms): 100 to 1,123 s each on 16 vCPUs (AMD EPYC, Intel Xeon).", "HSE06 single point, 4 runs (163 atoms): 363 to 443 s each on 16 vCPUs (AMD EPYC)."]}